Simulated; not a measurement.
{"formula": "C13H10F3NO2", "space_group": "P-1", "property": "relaxed structure and formation energy", "method": {"name": "r²SCAN+rVV10", "program": "dft", "known_error": "On molecular and organic crystals with hydrogen in our tests, none with a Hubbard U, it put 14 formation energies 0.1 eV per atom below their measured enthalpies, and made volumes 5% too small, on average. Its competing phases and elements may have used any of our builds. Put on one zero, their energies agreed within 0.13 meV per atom in nine of ten, but about one magnetic run in fifty ended in another state."}, "notes": ["The hull is built from a list of measured and predicted phases of these elements, in the same method. Most of those were relaxed by a learned potential and then loosely by DFT, which in a few left the potential's cell as it was.", "The formation energy leaves out zero-point energy, which matters with so much hydrogen, and in our tests those of compounds rich in N–H bonds lay 0.06 to 0.19 eV per atom below their measured enthalpies.", "The cohesive energy is relative to free atoms, and not to free molecules.", "An organic compound can lie far above the hull and still keep, since its bonds change only over high barriers.", "The groups are judged by their atoms' distances, and leave out bonds to metals.", "A label such as C1 counts that element's sites, in the structure's order.", "The formation energy is relative to graphite, H₂ molecules, O₂ molecules, N₂ molecules and F₂ molecules.", "Our list of phases has no other structure of this formula, so none was compared."], "caution": "Some of these results are doubtful; see the notes after them.", "values": {"formation_energy_eV_per_atom": -0.413, "energy_above_hull_meV_per_atom": 259, "cohesive_energy_eV_per_atom": 5.13, "band_gap_eV": 1.78, "gap_is_direct": false, "least_direct_gap_eV": 1.92, "density_g_per_cm3": 1.72, "volume_Å3_per_atom": 8.96, "magnetic_order": "none", "covalent_groups_of_non_metals_per_formula_unit": {"C13H10F3NO2": 1}, "dimensions_of_bonding": 0, "is_polar": false, "nearest_neighbours_Å": {"H–N": 1.02, "C–H": 1.08, "C–O": 1.22, "C–F": 1.34, "C–N": 1.35, "C–C": 1.36}, "neighbours": {"C1": "3 F (1 at 1.34, 1 at 1.35 and 1 at 1.36 Å) and 1 C at 1.50 Å", "C2, C4 and C13": "3 C at 1.36 to 1.50 Å", "C3": "1 O at 1.37 Å and 2 C at 1.38 and 1.41 Å", "C5, C7 and C9": "1 H at 1.08 Å and 2 C at 1.36 to 1.43 Å (C–C–C 120 to 123°)", "C6": "2 O at 1.22 and 1.38 Å and 1 C at 1.43 Å", "C8": "2 H at 1.09 and 1.10 Å (107° apart), 1 N at 1.45 Å and 1 C at 1.52 Å (N–C–C 111°)", "C10 and C11": "2 H at 1.09 to 1.10 Å (107° apart) and 2 C at 1.50 to 1.53 Å (C–C–C 110°)", "C12": "1 N at 1.35 Å and 2 C at 1.40 and 1.43 Å", "H1, H2, H3, H4, H5, H6, H7, H8 and H9": "1 C at 1.08 to 1.10 Å", "H10": "1 N at 1.02 Å, facing 1 O at 2.05 Å (N–H···O 159°)", "O1": "2 C at 1.37 and 1.38 Å (123° apart)", "O2": "1 C at 1.22 Å", "N": "1 H at 1.02 Å and 2 C at 1.35 and 1.45 Å (C–N–C 124°)", "F1, F2 and F3": "1 C at 1.34 to 1.36 Å"}, "lowest_mixture_of_other_formulas": [{"formula": "C", "share_of_atoms": 0.448}, {"formula": "NH4HF2", "space_group": "Pmna", "share_of_atoms": 0.276, "formation_energy_eV_per_atom": -1.183, "structure_is_from": "the Materials Project"}, {"formula": "(H3O)F", "space_group": "Pnma", "share_of_atoms": 0.172, "formation_energy_eV_per_atom": -1.363, "structure_is_from": "the Materials Project"}, {"formula": "H2O", "space_group": "R-3", "share_of_atoms": 0.103, "formation_energy_eV_per_atom": -1.067, "structure_is_from": "the Materials Project"}], "energy_above_that_mixture_meV_per_atom": 259}, "structure": {"cell": {"a": 4.568, "b": 10.524, "c": 11.766, "alpha": 112.09, "beta": 97.17, "gamma": 88.79}, "sites": [["C", "2i", 0.0493, 0.3868, 0.2068], ["C", "2i", -0.0197, 0.474, 0.6947], ["C", "2i", 0.1176, 0.7702, 0.3908], ["C", "2i", 0.1632, 0.6412, 0.2993], ["C", "2i", 0.16, 0.4607, 0.6068], ["C", "2i", 0.2088, 0.3285, 0.5167], ["C", "2i", 0.2357, 0.8902, 0.3927], ["C", "2i", 0.3487, 0.987, 0.8034], ["C", "2i", 0.3402, 0.6405, 0.2088], ["C", "2i", 0.3617, 0.2423, 0.8918], ["C", "2i", 0.4197, 0.1137, 0.9207], ["C", "2i", 0.4023, 0.8873, 0.2993], ["C", "2i", 0.4596, 0.7584, 0.207], ["H", "2i", 0.1091, 0.9759, 0.7755], ["H", "2i", 0.126, 0.2443, 0.8608], ["H", "2i", 0.1956, 0.9871, 0.464], ["H", "2i", 0.2845, 0.1109, 0.9901], ["H", "2i", 0.2807, 0.5464, 0.6036], ["H", "2i", 0.4207, 0.8943, 0.818], ["H", "2i", 0.3809, 0.5441, 0.1362], ["H", "2i", 0.414, 0.3351, 0.974], ["H", "2i", 0.3485, 0.8859, 0.0413], ["H", "2i", 0.5523, 0.9035, 0.6405], ["O", "2i", 0.0541, 0.2185, 0.519], ["O", "2i", 0.375, 0.3022, 0.4376], ["N", "2i", 0.4972, 0.9945, 0.7037], ["F", "2i", 0.0763, 0.6165, 0.9053], ["F", "2i", 0.0812, 0.7138, 0.7731], ["F", "2i", 0.3328, 0.3526, 0.1946]], "relaxed_in": "r²SCAN+rVV10", "before_relaxation": {"source": "a measured one from the Crystallography Open Database", "space_group": "P-1", "cell": {"a": 4.696, "b": 11.044, "c": 11.809, "alpha": 111.34, "beta": 92.74, "gamma": 95.04}, "sites": [["C", "2i", 0.0043, 0.4123, 0.2217], ["C", "2i", 0.0131, 0.4534, 0.6863], ["C", "2i", 0.1091, 0.7808, 0.3863], ["C", "2i", 0.1471, 0.6569, 0.3012], ["C", "2i", 0.191, 0.4386, 0.5969], ["C", "2i", 0.2329, 0.3108, 0.5122], ["C", "2i", 0.2435, 0.8947, 0.3832], ["C", "2i", 0.2734, 0.9941, 0.812], ["C", "2i", 0.3328, 0.6553, 0.2104], ["C", "2i", 0.3364, 0.2365, 0.8953], ["C", "2i", 0.3499, 0.1148, 0.9261], ["C", "2i", 0.4229, 0.89, 0.2912], ["C", "2i", 0.472, 0.7672, 0.2041], ["H", "2i", 0.061, 0.991, 0.786], ["H", "2i", 0.132, 0.24, 0.8677], ["H", "2i", 0.202, 0.976, 0.439], ["H", "2i", 0.217, 0.114, 0.988], ["H", "2i", 0.3, 0.505, 0.5858], ["H", "2i", 0.317, 0.922, 0.827], ["H", "2i", 0.365, 0.572, 0.15], ["H", "2i", 0.397, 0.316, 0.967], ["H", "2i", 0.446, 0.886, 0.04], ["H", "2i", 0.499, 0.919, 0.661], ["O", "2i", 0.0713, 0.2063, 0.5222], ["O", "2i", 0.3989, 0.2868, 0.4338], ["N", "2i", 0.4533, 0.997, 0.7162], ["F", "2i", 0.1006, 0.5988, 0.8895], ["F", "2i", 0.1439, 0.6804, 0.7515], ["F", "2i", 0.2726, 0.3811, 0.2102]]}}, "measured": ["Measured at 296 K: a = 4.696 Å, b = 11.044 Å, c = 11.809 Å, α = 111.34°, β = 92.74° and γ = 95.04° (Jasinski et al., Acta Crystallographica C, 1998; COD 2007054). The relaxed volume is 8.2% smaller. In the measured cell, the relaxed fractional coordinates put the farthest atom 0.59 Å from its measured place."], "notes_on_the_results": {"notes": ["DFT reaches this structure both by itself and after a learned potential has taken the relaxation's first steps. No distortion of lower symmetry was looked for, except any that an order of spins or orbitals brings, so the crystal may be unstable against one.", "The crystal's relaxation moved far from the starting structure.", "Its volume ends 8% smaller than in the measured structure from which it began. The calculation leaves out thermal and zero-point expansion.", "The strongest bonds, judged by their lengths, form separate C₁₃H₁₀O₂NF₃ groups, and the shortest contact between those is H–H at 2.04 Å. Between atoms other than H it is F–F at 2.77 Å.", "No moments survive from a start with parallel spins.", "The band gap is indirect, from the zone-boundary point k = (0.5, 0, 0) to the zone-boundary point k = (0, 0, 0.5). The least direct gap lies at the zone-boundary point k = (0.5, 0, −0.5). Here k is in the reciprocal axes of the conventional cell.", "In our tests on crystals of molecules, so narrow a gap in r²SCAN+rVV10 was typically 25 to 40% narrower than HSE06's, which may itself be too narrow."]}, "run_times": {"relaxation_and_ground_state": ["The learned potential PET-MAD, first guess at the structure, which DFT may not use (58 atoms): 42 s on 4 vCPUs (AMD EPYC).", "r²SCAN+rVV10 single point, 2 runs (58 atoms, spin-polarised): 13 s (16 k-points) and 16 s (20 k-points) on 16 vCPUs (AMD EPYC).", "r²SCAN+rVV10 relaxation, 5 runs (58 atoms): from 9 s (20 k-points, 2 steps) to 30 s (16 k-points, 16 steps) on 16 vCPUs (AMD EPYC), summing to 93 s.", "r²SCAN+rVV10 single point with band energies, 2 runs (58 atoms, 20 k-points): 16 s (bands at 67 k-points) and 28 s (bands at 107 k-points) on 16 vCPUs (AMD EPYC).", "Together these used 47 vCPU-minutes."]}}